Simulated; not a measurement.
{"formula": "Zn3P2S8", "space_group": "P-4n2", "property": "relaxed structure and ground state", "method": {"name": "r²SCAN+D3", "program": "dft", "in_general": "The crystal is relaxed with density functional theory in a plane-wave PAW code, using r²SCAN+D3, with spin. That is r²SCAN, a meta-GGA functional, with the D3(BJ) correction for dispersion forces. DFT starts from a learned potential's guess (PET-MAD or PET-OMat) where that lies near the starting structure, and from the starting structure too where the guess goes far. A few collinear magnetic orders are tried wherever a moment survives, and the relaxation keeps the starting symmetry unless such an order lowers it. All this is at 0 K, for perfectly ordered crystals, without zero-point energy, spin–orbit coupling or a Hubbard U. D3 adds an attraction between pairs of atoms, whose strength goes by their elements and their numbers of neighbours. It is used with Becke–Johnson damping and without its three-body term. D4 has one, but its pair terms differ too, since they depend on charges and have other fitted numbers. In the binding between layers, chains or molecules, that difference outweighed the triples in about half of 38 crystals that we compared. For some elements the pairs' strength can change abruptly with the number of neighbours, which put steps of up to 75 meV per atom in the energies of their measured crystals as we scaled the cells. Such steps turned up with Cr, Mn, Fe, Co, Ni, Ge, Mo, Tc, Ru, Pd, In, Sn, W, Re, Tl and Pb, though seldom with some of them."}, "values": {"volume_Å3_per_atom": 20.91, "density_g_per_cm3": 3.14, "formation_energy_eV_per_atom": -0.58, "band_gap_eV": 2.68, "least_direct_gap_eV": 2.68, "magnetic_order": "none"}, "structure": {"cell": {"a": 7.742, "c": 9.072}, "sites": [["Zn", "2a", 0, 0, 0], ["Zn", "4h", 0, 0.5, 0.0159], ["P", "4f", 0.243, 0.257, 0.25], ["S", "8i", 0.0199, 0.7479, 0.8613], ["S", "8i", 0.0294, 0.2348, 0.3746]], "relaxed_in": "r²SCAN+D3", "starting_structure": "a measured one from the Crystallography Open Database", "before_relaxation": {"space_group": "P-4n2", "cell": {"a": 7.823, "c": 9.053}, "sites": [["Zn", "2a", 0, 0, 0], ["Zn", "4h", 0, 0.5, 0.0191], ["P", "4f", 0.2446, 0.2554, 0.25], ["S", "8i", 0.0216, 0.747, 0.8615], ["S", "8i", 0.0325, 0.234, 0.374]]}}, "measured": ["Measured at an unlisted temperature: a = 7.823 Å and c = 9.053 Å (Jörgens et al., Zeitschrift für anorganische und allgemeine Chemie 628, 1765, 2002; COD 1531661). The relaxed volume is 1.9% smaller. In the measured cell, the relaxed fractional coordinates put every atom within 0.03 Å of its measured place."], "notes_on_the_results": {"notes": ["Relaxed Zn₃P₂S₈: space group P-4n2, 26 atoms in the primitive cell, 20.91 Å³ per atom, 3.14 g/cm³", "Neighbours: Zn1 has 4 S at 2.33 Å [ZnS₄ tetrahedron, angles 107 to 115°]. Zn2 has 4 S (2 at 2.29 and 2 at 2.38 Å) [ZnS₄ tetrahedron, angles 103 to 129°]. P has 4 S (2 at 2.01 and 2 at 2.10 Å). S1 has 1 P at 2.10 Å and 2 Zn at 2.33 and 2.38 Å. S2 has 1 P at 2.01 Å and 1 Zn at 2.29 Å (P–S–Zn 104°). The shortest Zn–Zn distance is 3.87 Å.", "Formation energy: −0.580 eV per atom, from hcp Zn (space group P6_3/mmc), black P (space group Cmce; measured enthalpies usually start from red P or else from white P, which lies higher) and orthorhombic S₈ (space group Fddd).", "Magnetism: no moments survive from a start with parallel spins.", "Band gap (r²SCAN+D3): 2.68 eV, direct, at Γ."]}, "run_times": {"this_calculation": ["The learned potential PET-MAD, first guess at the structure, which DFT may not use (26 atoms): 10 s on 4 vCPUs (AMD EPYC).", "r²SCAN+D3 single point, 2 runs (26 atoms): 20 s (72 k-points) and 28 s (3×3×3 k-mesh, spin-polarised) on 4 vCPUs (AMD EPYC).", "r²SCAN+D3 relaxation (26 atoms, 3×3×3 k-mesh, 7 steps): 9 s on 16 vCPUs (AMD EPYC).", "r²SCAN+D3 single point with band energies (26 atoms, 3×3×3 k-mesh, bands at 29 k-points): 15 s on 16 vCPUs (AMD EPYC).", "r²SCAN+D3 single point with band energies (26 atoms, 3×3×3 k-mesh, bands at 3 k-points): 11 s on 4 vCPUs (AMD EPYC).", "s-dftd3, D3 dispersion energies at several volumes (26 atoms): 1 s on 4 vCPUs (AMD EPYC).", "Together these used 11 vCPU-minutes."]}}